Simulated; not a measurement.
{"formula": "VBr2·2H2O", "space_group": "C2/m", "property": "band gap", "method": {"name": "HSE06, without phonons or spin–orbit coupling", "program": "dft", "known_error": "In our tests on seven magnetic oxides of Ti or V, HSE06's gap was 0.9 to 2.2 eV wider than the measured one."}, "notes": ["Whether the gap is direct is judged in the zone of the magnetic cell, which is twice as large as the crystal's primitive cell and folds its bands.", "Excitations within a partly filled d shell can absorb light far below this gap.", "The remaining notes are on the crystal's structure and ground state.", "r²SCAN+U+rVV10 can choose the wrong magnetic order, or give one to a crystal that really has none."], "structure": {"cell": {"a": 7.553, "b": 8.934, "c": 3.749, "beta": 97.33}, "sites": [["V", "2a", 0, 0, 0], ["O", "4g", 0, 0.2363, 0], ["H", "8j", 0.0805, 0.3008, 0.1541], ["Br", "4i", 0.2497, 0, 0.5577]], "relaxed_in": "r²SCAN+U+rVV10 (U = 1 eV on V)", "starting_structure": "a calculated one from the Alexandria database"}, "values": {"band_gap_eV": 3.93, "gap_type": "indirect", "least_direct_gap_eV": 3.97, "sizes_of_the_largest_moments_within_atomic_spheres_μB": {"V": 2.25}}, "ground_state": {"method": "r²SCAN+U+rVV10", "program": "dft", "energy_above_hull_meV_per_atom": 0, "band_gap_eV": 2.82, "magnetic_order": "antiferromagnetic"}, "run_times": {"this_property": ["HSE06 single point with band energies (18 atoms, 30 k-points, bands at 7 k-points, spin-polarised): 25 s on 16 vCPUs (Intel Xeon)."]}}